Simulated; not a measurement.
{"formula": "Sr2CeCu2Se5", "space_group": "C2/m", "property": "refractive index and optical absorption", "method": {"name": "r²SCAN by independent particles, moved to HSE06's gap, without excitons, local fields, phonons or spin–orbit coupling", "program": "dft", "known_error": "In our tests on 54 crystals with direct gaps over 1.2 eV, it missed the refractive index measured below the gap by 3% on average, while Abbe numbers were about a quarter too high, and absorption near the edge was often only half the measured."}, "notes": ["The onsets share the error of HSE06's gap. In our three tests on gaps that end in an empty f level, HSE06 without spin–orbit coupling lay 0 to 1.1 eV above the measured optical gap.", "Coordinates of k are in the reciprocal axes of the conventional cell.", "The remaining notes are on the crystal's structure and ground state.", "r²SCAN leaves the 4f electron of trivalent Ce at the Fermi level, which can make an insulator a metal. A partly filled 4f shell has several states in r²SCAN, and a calculation can end in one that is up to 0.1 eV per atom above the lowest.", "r²SCAN puts Cu's and Ag's filled d levels too high, so such a compound's gap is typically 0.6 to 1.1 eV too narrow, and can close."], "caution": "Some of these results are doubtful; see the notes after them.", "structure": {"cell": {"a": 13.608, "b": 4.159, "c": 9.675, "beta": 115.54}, "sites": [["Sr", "4i", 0.1707, 0, 0.6946], ["Ce", "2a", 0, 0, 0], ["Cu", "4i", 0.4431, 0, 0.7078], ["Se", "2d", 0, 0.5, 0.5], ["Se", "4i", 0.1574, 0, 0.3119], ["Se", "4i", 0.3805, 0, 0.0714]], "relaxed_in": "r²SCAN", "starting_structure": "a guess, made by putting other elements into another crystal's structure, and relaxing or resizing it with learned potentials"}, "values": {"refractive_index_at_long_wavelengths": 2.83, "electronic_permittivity": 7.99, "refractive_index_at_589_nm": 2.76, "refractive_index_at_589_nm_by_polarisation": {"along c": 2.7, "perpendicular to the bc plane": 2.74, "along b": 2.93}, "birefringence_at_long_wavelengths": 0.433, "birefringence_at_589_nm": 0.227, "abbe_number": null, "onset_of_direct_absorption_at_1_per_μm_eV": 1.29, "onset_above_band_gap_eV": 0.19, "onset_of_direct_absorption_at_10_per_μm_eV": 1.78, "direct_absorption_at_589_nm_per_μm": 21, "efficiency_of_an_ideal_solar_cell_0.5_μm_thick_by_direct_absorption_percent": 26.5}, "ground_state": {"method": "r²SCAN", "program": "dft", "energy_above_hull_meV_per_atom": 0, "magnetic_order": "none"}, "notes_on_the_results": {"notes": ["Every transition is moved up by 0.91 eV, which makes the least direct gap 1.29 eV, as in HSE06. The band gap in HSE06 is 1.10 eV, and without phonons nothing is absorbed between the two.", "The transition across r²SCAN's least direct gap, at the zone-boundary point k = (0, 0, 0.5), is weak: its Kane energy 2|p|²/m is 0.06 eV, as a mean over polarisations. That is summed over the 2 transitions within about 0.03 eV of the lowest. The first transition at that point whose mean Kane energy is 1 eV or more lies 2.91 eV higher.", "Some polarisation reaches 1 per μm at 1.29 eV, and at 1.43 eV all of them do, a spread of 0.14 eV. The first polarisation lies at 5° from c and the last perpendicular to the bc plane, 82° apart.", "Up to 8 eV, the mean ε₂, smoothed by 0.1 eV, has peaks of 5.5 at 2.0 eV, 3.5 at 3.1 eV and 6.9 at 4.5 eV.", "Light of 589 nm lies above the direct gap, so the index there is the real part of a complex one, which we haven't tested and which can change fast with the wavelength. The mean index doesn't rise from 656 nm to 486, where it is 3.27 and 2.49, so it has no Abbe number.", "Sunlight (AM1.5G) offers 44.2 mA/cm² above the band gap of 1.10 eV, of which a film 500 nm thick on a mirror, with no reflection at its front, absorbs 35.8 by direct transitions. With only the radiative loss of a perfect absorber with that gap, a film's efficiency would be 26.5%. That is as uncertain as the absorption near the edge.", "The shift exceeds the gap that it corrects, so the strength of the absorption near the edge is uncertain. r²SCAN misplaces the f levels of Ce, so the transitions from or to them are unreliable.", "Spin–orbit coupling, which is left out, narrows the least direct gap by 0.12 eV, and may move the onsets by as much.", "The remaining notes are on the crystal's structure and ground state.", "Its Ce comes out tetravalent, with no moment, which is doubtful in a compound without N, O, F or Cl: in our tests Ce was trivalent in all 30 such compounds that had a gap and a measured structure, though most of their formulas ask for that. So the real crystal, if it exists, may have moments on Ce, and then a narrower gap or none, whatever the method's usual error."]}, "run_times": {"this_property": ["HSE06 single point with band energies (10 atoms, 81 k-points, bands at 6 k-points): 4.0 min on 16 vCPUs (AMD EPYC).", "r²SCAN single point with independent-particle optics (10 atoms, 144 k-points, 143 bands, k·p interpolation between the k-points): 96 s on 4 vCPUs (AMD EPYC).", "r²SCAN single point with independent-particle optics (10 atoms, 144 k-points, 1 k-point for the optics, 36 empty bands): 51 s on 4 vCPUs (AMD EPYC).", "Together these used 73 vCPU-minutes."]}}